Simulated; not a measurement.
{"formula": "Ca2AlVO5", "space_group": "Cm", "property": "infrared spectrum", "method": {"name": "r²SCAN+U (U = 1 eV on V), from the harmonic vibrations at Γ and the Born charges, with those charges from Berry phases, and with the electronic permittivity in HSE06", "program": "dft", "known_error": "In our tests of r²SCAN on 200 measured infrared and Raman lines of 41 crystals, half of the frequencies were within 1.6% and nine in ten within 7%, soft ones worst, but no intensity was compared with a measurement; none of those tests was on a magnet."}, "notes": ["In our tests HSE06's electronic permittivity was 5% below the measured one in MnO, and 7 to 25% below PBEsol+U's in four oxides.", "By symmetry, the optical modes are 27A′ + 24A″, seen in both Raman and infrared spectra.", "Only a few kinds of bond are examined in naming a mode's motion, so it may also stretch others.", "The lines are at their harmonic, transverse frequencies. Stability away from Γ wasn't calculated. Intensities are areas, averaged over directions and for a mole of the formula as it's written. A relative one has the largest as 100. Brackets give the direction of the field that is absorbed. Only the main shares of the kinetic energy are given.", "The remaining notes are on the crystal's structure and ground state.", "In our tests on oxides, the gap in r²SCAN with a U missed measured ones by 0.5 eV on average, and was about as often too wide as too narrow.", "r²SCAN+U can choose the wrong magnetic order, or give one to a crystal that really has none.", "With a U, an order of the d orbitals can distort a crystal far more than it really does."], "caution": "Some of these results are doubtful; see the notes after them.", "structure": {"cell": {"a": 7.719, "b": 14.328, "c": 5.347, "beta": 133.24}, "sites": [["Ca", "4b", 0, 0.1401, 0], ["Ca", "4b", 0.0642, 0.3597, 0.0596], ["Al", "2a", 0.1082, 0, 0.5714], ["Al", "2a", 0.4564, 0, 0.418], ["V", "4b", 0.0321, 0.25, 0.5405], ["O", "2a", 0.1805, 0, 0.3136], ["O", "2a", 0.3828, 0, 0.0157], ["O", "4b", 0.1033, 0.3961, 0.6323], ["O", "4b", 0.2798, 0.2351, 0.536], ["O", "4b", 0.2844, 0.2343, 0.0403], ["O", "4b", 0.4603, 0.3959, 0.4878]], "relaxed_in": "r²SCAN+U (U = 1 eV on V)", "starting_structure": "a calculated one from the Materials Project"}, "values": {"infrared_active_lines": 51, "strongest_line_cm-1": 584, "its_intensity_km_per_mol": 937, "total_intensity_km_per_mol": 7569, "highest_polar_longitudinal_frequency_cm-1": 901, "lines": [{"frequency_cm-1": 77, "symmetry": "A″ (∥ b)", "relative_intensity": 0, "raman_active": true, "kinetic_energy": "O 66%, Ca 34%"}, {"frequency_cm-1": 130, "symmetry": "A′ (⊥ b)", "relative_intensity": 24, "raman_active": true, "kinetic_energy": "Ca 47%, O 43%"}, {"frequency_cm-1": 138, "symmetry": "A″ (∥ b)", "relative_intensity": 0, "raman_active": true, "kinetic_energy": "Ca 58%, O 40%"}, {"frequency_cm-1": 142, "symmetry": "A′ (⊥ b)", "relative_intensity": 10, "raman_active": true, "kinetic_energy": "Ca 57%, O 37%"}, {"frequency_cm-1": 147, "symmetry": "A″ (∥ b)", "relative_intensity": 0, "raman_active": true, "kinetic_energy": "Ca 78%, O 17%"}, {"frequency_cm-1": 166, "symmetry": "A′ (⊥ b)", "relative_intensity": 10, "raman_active": true, "kinetic_energy": "O 46%, Ca 44%"}, {"frequency_cm-1": 181, "symmetry": "A″ (∥ b)", "relative_intensity": 0, "raman_active": true, "kinetic_energy": "Ca 84%, O 16%"}, {"frequency_cm-1": 189, "symmetry": "A′ (⊥ b)", "relative_intensity": 0, "raman_active": true, "kinetic_energy": "Ca 62%, O 25%"}, {"frequency_cm-1": 202, "symmetry": "A″ (∥ b)", "relative_intensity": 9, "raman_active": true, "kinetic_energy": "O 49%, Ca 30%, V 21%"}, {"frequency_cm-1": 207, "symmetry": "A′ (⊥ b)", "relative_intensity": 1, "raman_active": true, "kinetic_energy": "O 56%, Ca 28%"}, {"frequency_cm-1": 210, "symmetry": "A″ (∥ b)", "relative_intensity": 0, "raman_active": true, "kinetic_energy": "Ca 71%"}, {"frequency_cm-1": 213, "symmetry": "A″ (∥ b)", "relative_intensity": 0, "raman_active": true, "kinetic_energy": "Ca 49%, O 46%"}, {"frequency_cm-1": 219, "symmetry": "A′ (⊥ b)", "relative_intensity": 13, "raman_active": true, "kinetic_energy": "Ca 38%, V 29%, O 27%"}, {"frequency_cm-1": 222, "symmetry": "A′ (⊥ b)", "relative_intensity": 18, "raman_active": true, "kinetic_energy": "O 35%, Ca 30%, V 26%"}, {"frequency_cm-1": 241, "symmetry": "A″ (∥ b)", "relative_intensity": 2, "raman_active": true, "kinetic_energy": "O 47%, Ca 35%, V 18%"}, {"frequency_cm-1": 245, "symmetry": "A″ (∥ b)", "relative_intensity": 0, "raman_active": true, "kinetic_energy": "O 45%, Ca 44%"}, {"frequency_cm-1": 258, "symmetry": "A′ (⊥ b)", "relative_intensity": 3, "raman_active": true, "kinetic_energy": "V 59%, Ca 26%"}, {"frequency_cm-1": 274, "symmetry": "A′ (⊥ b)", "relative_intensity": 0, "raman_active": true, "kinetic_energy": "Ca 65%, O 35%"}, {"frequency_cm-1": 282, "symmetry": "A″ (∥ b)", "relative_intensity": 0, "raman_active": true, "kinetic_energy": "O 70%"}, {"frequency_cm-1": 288, "symmetry": "A′ (⊥ b)", "relative_intensity": 51, "raman_active": true, "kinetic_energy": "Ca 36%, V 28%, O 25%"}, {"frequency_cm-1": 299, "symmetry": "A″ (∥ b)", "relative_intensity": 35, "raman_active": true, "kinetic_energy": "O 50%, Al 21%, Ca 19%"}, {"frequency_cm-1": 301, "symmetry": "A′ (⊥ b)", "relative_intensity": 2, "raman_active": true, "kinetic_energy": "O 92%"}, {"frequency_cm-1": 315, "symmetry": "A′ (⊥ b)", "relative_intensity": 3, "raman_active": true, "kinetic_energy": "Ca 71%, O 26%"}, {"frequency_cm-1": 319, "symmetry": "A″ (∥ b)", "relative_intensity": 0, "raman_active": true, "kinetic_energy": "O 90%"}, {"frequency_cm-1": 320, "symmetry": "A′ (⊥ b)", "relative_intensity": 0, "raman_active": true, "kinetic_energy": "O 84%"}, {"frequency_cm-1": 334, "symmetry": "A″ (∥ b)", "relative_intensity": 9, "raman_active": true, "kinetic_energy": "O 83%"}, {"frequency_cm-1": 345, "symmetry": "A′ (⊥ b)", "relative_intensity": 18, "raman_active": true, "kinetic_energy": "O 62%, V 21%"}, {"frequency_cm-1": 360, "symmetry": "A′ (⊥ b)", "relative_intensity": 35, "raman_active": true, "kinetic_energy": "O 60%, Al 20%, V 16%"}, {"frequency_cm-1": 373, "symmetry": "A′ (⊥ b)", "relative_intensity": 36, "raman_active": true, "kinetic_energy": "O 70%, V 26%"}, {"frequency_cm-1": 379, "symmetry": "A″ (∥ b)", "relative_intensity": 0, "raman_active": true, "kinetic_energy": "O 58%, Al 30%"}, {"frequency_cm-1": 393, "symmetry": "A″ (∥ b)", "relative_intensity": 66, "raman_active": true, "kinetic_energy": "O 71%, V 18%"}, {"frequency_cm-1": 399, "symmetry": "A′ (⊥ b)", "relative_intensity": 52, "raman_active": true, "kinetic_energy": "O 81%"}, {"frequency_cm-1": 402, "symmetry": "A″ (∥ b)", "relative_intensity": 0, "raman_active": true, "kinetic_energy": "O 72%"}, {"frequency_cm-1": 434, "symmetry": "A″ (∥ b)", "relative_intensity": 0, "raman_active": true, "kinetic_energy": "V 73%"}, {"frequency_cm-1": 439, "symmetry": "A″ (∥ b)", "relative_intensity": 0, "raman_active": true, "kinetic_energy": "V 61%, O 28%"}, {"frequency_cm-1": 448, "symmetry": "A′ (⊥ b)", "relative_intensity": 21, "raman_active": true, "kinetic_energy": "O 82%, Al 17%"}, {"frequency_cm-1": 465, "symmetry": "A′ (⊥ b)", "relative_intensity": 4, "raman_active": true, "kinetic_energy": "O 64%, Al 30%"}, {"frequency_cm-1": 485, "symmetry": "A″ (∥ b)", "relative_intensity": 0, "raman_active": true, "kinetic_energy": "O 99%"}, {"frequency_cm-1": 499, "symmetry": "A′ (⊥ b)", "relative_intensity": 5, "raman_active": true, "kinetic_energy": "Al 57%, O 40%"}, {"frequency_cm-1": 517, "symmetry": "A″ (∥ b)", "relative_intensity": 0, "raman_active": true, "kinetic_energy": "O 78%"}, {"frequency_cm-1": 557, "symmetry": "A″ (∥ b)", "relative_intensity": 0, "raman_active": true, "kinetic_energy": "O 99%"}, {"frequency_cm-1": 568, "symmetry": "A′ (⊥ b)", "relative_intensity": 10, "raman_active": true, "kinetic_energy": "Al 69%, O 30%", "motion": "stretches Al–O"}, {"frequency_cm-1": 584, "symmetry": "A′ (⊥ b)", "relative_intensity": 100, "raman_active": true, "kinetic_energy": "O 87%"}, {"frequency_cm-1": 631, "symmetry": "A′ (⊥ b)", "relative_intensity": 96, "raman_active": true, "kinetic_energy": "O 91%"}, {"frequency_cm-1": 716, "symmetry": "A′ (⊥ b)", "relative_intensity": 34, "raman_active": true, "kinetic_energy": "O 78%, Al 22%", "motion": "stretches Al–O"}, {"frequency_cm-1": 719, "symmetry": "A″ (∥ b)", "relative_intensity": 0, "raman_active": true, "kinetic_energy": "O 94%"}, {"frequency_cm-1": 725, "symmetry": "A′ (⊥ b)", "relative_intensity": 32, "raman_active": true, "kinetic_energy": "O 75%, Al 24%", "motion": "stretches Al–O"}, {"frequency_cm-1": 761, "symmetry": "A′ (⊥ b)", "relative_intensity": 8, "raman_active": true, "kinetic_energy": "O 93%", "motion": "stretches Al–O"}, {"frequency_cm-1": 791, "symmetry": "A′ (⊥ b)", "relative_intensity": 3, "raman_active": true, "kinetic_energy": "O 80%, Al 19%", "motion": "stretches Al–O"}, {"frequency_cm-1": 802, "symmetry": "A″ (∥ b)", "relative_intensity": 53, "raman_active": true, "kinetic_energy": "O 61%, Al 39%", "motion": "stretches Al–O"}, {"frequency_cm-1": 806, "symmetry": "A″ (∥ b)", "relative_intensity": 43, "raman_active": true, "kinetic_energy": "O 62%, Al 38%", "motion": "stretches Al–O"}]}, "ground_state": {"method": "r²SCAN+U", "program": "dft", "energy_above_hull_meV_per_atom": 0, "magnetic_order": "antiferromagnetic"}, "notes_on_the_results": {"notes": ["The second strongest line, at 631 cm⁻¹, is 96% as strong as the strongest, so a small error could make them change places.", "The Born charges, as means over directions and each element's atoms, are 2.40 for Ca, 2.66 for Al, 3.65 for V and −2.22 for O. A line's dipole needn't follow from the mean Born charges, since their principal values run from 2.45 to 4.62 for V and from −4.16 to −1.35 for O.", "The remaining notes are on the crystal's structure and ground state.", "The crystal's relaxation began in space group Ima2 with 18 atoms in the primitive cell, and didn't keep that symmetry."]}, "run_times": {"this_property": ["r²SCAN+U finite-difference Γ-point phonons with their ground state (36 atoms, 60 k-points, spin-polarised): 30 min on 16 vCPUs (AMD EPYC).", "r²SCAN+U single point with Berry-phase polarisation, 59 runs (36 atoms, 5×5×5 k-mesh, spin-polarised): 65 s to 4.3 min each on 16 vCPUs, summing to 2.3 h.", "HSE06 single point (36 atoms, 16 k-points, spin-polarised): 10 min on 16 vCPUs (AMD EPYC).", "HSE06 DFPT permittivity and Born charges with their ground state (36 atoms, 16 k-points, further k-points of its own for the field's response, spin-polarised): 6.8 min on 32 vCPUs (AMD EPYC).", "Together these used 52 vCPU-hours."]}}